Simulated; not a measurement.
{"formula": "CuMgNiF6", "space_group": "P4_2nm", "property": "magnetic ground state among collinear orders", "method": {"name": "r²SCAN+U (U = 3 eV on Cu and 2.4 eV on Ni)", "program": "dft", "known_error": "On oxides and halides with a U in our tests, it told rightly whether a magnet has a net moment or is an antiferromagnet in 158 of 184, missed measured ordered moments by 0.3 μB on average, and gave an order to 10 of 11 that really have none. Its competing phases and elements may have used one too. Put on one zero, their energies agreed within 0.13 meV per atom in nine of ten, but about one magnetic run in fifty ended in another state."}, "notes": ["The moments are spins alone, and a site's is that within a sphere whose radius is about 0.4 of its atom's shortest bond.", "A label such as F3 counts that element's sites, in the structure's order.", "In our tests on five chlorides and bromides, the gap in r²SCAN with a U was up to 1.5 eV too narrow. We have tested no fluoride, whose gap may be several eV too narrow.", "Where Cu is beyond divalent, the gap and the moments can be false: r²SCAN with a U gave both to LaCuO₃, whose films are paramagnetic metals (Wang et al., arXiv:2504.07369, 2025)."], "caution": "Some of these results are doubtful; see the notes after them.", "values": {"magnetic_order": "antiferromagnetic", "kind_of_order_is_decided_in_this_method": false, "net_moment_μB_per_formula_unit": 0.0, "site_moments_μB": {"Cu": [0.83, -0.83], "Ni": [1.74, -1.74], "F3": [0.04, -0.04]}, "list_of_orders": [{"order": "the ground state's order (spins opposed in none of the Cu–Ni pairs at 3.13 Å, all at 3.61 Å and none of the Cu–Cu pairs at 4.60 Å)", "energy_meV_per_magnetic_atom": -7.5}, {"order": "Cu opposed to Ni (spins opposed in all of the Cu–Ni pairs at 3.13 Å, all at 3.61 Å and none of the Cu–Cu pairs at 4.60 Å)", "energy_meV_per_magnetic_atom": -7.0}, {"order": "spins opposed in none of the Cu–Ni pairs at 3.13 Å, half at 3.61 Å and all of the Cu–Cu pairs at 4.60 Å", "energy_meV_per_magnetic_atom": -6.0}, {"order": "parallel spins", "energy_meV_per_magnetic_atom": 0}]}, "structure": {"cell": {"a": 4.597, "c": 9.406}, "sites": [["Cu", "2a", 0, 0, 0], ["Mg", "2a", 0, 0, 0.3324], ["Ni", "2a", 0, 0, 0.6676], ["F", "4c", 0.2023, 0.2023, 0.4979], ["F", "4c", 0.198, 0.198, 0.1717], ["F", "4c", 0.2006, 0.2006, 0.8297]], "relaxed_in": "r²SCAN+U (U = 3 eV on Cu and 2.4 eV on Ni)", "starting_structure": "a calculated one from the Alexandria database"}, "ground_state": {"method": "r²SCAN+U", "program": "dft", "energy_above_hull_meV_per_atom": 16}, "notes_on_the_results": {"notes": ["By their coarse meshes of k-points, the list's energies can be several meV off.", "The magnetic order is undecided, since the lowest states are too close to rank with confidence. One of them has a net moment of 1.0 μB per formula unit, and the values are for another. Spins are parallel out to 3.13 Å, and opposed in all of the Cu–Ni pairs at 3.61 Å and in none of the Cu–Cu pairs at 4.60 Å. The spins form alternating (100) layers, 2.3 Å apart.", "This is the lowest state found from 16 collinear starts. The list's distances and energies, per Cu or Ni atom, are from rougher runs with fewer k-points, on the structure relaxed from parallel spins. With the full k-points, and relaxed only where that promised a gain, this state lies 7.5 meV per Cu or Ni atom below parallel spins. Relaxing this order promised next to no gain, so its structure is the one to which the parallel start relaxed. The list leaves out further states, from −4.9 up.", "The electrons with a U may settle in several states, and this is the lowest that a search found in this cell."]}}